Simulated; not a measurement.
{"formula": "Y8Pt3AsTe4", "space_group": "R-3m", "property": "optical response and colour of a metal", "method": {"name": "r²SCAN+rVV10", "program": "dft", "known_error": "In our tests on 21 metals, its reflectance near 633 nm missed the measured one by 4 percentage points in the median, but by 19 to 28 in copper, TiN and AuAl₂, and in an earlier test by 38 in VN."}, "notes": ["The spectrum is that of independent particles, without local fields or spin–orbit coupling. The free electrons' damping isn't calculated, but taken as 0.1 eV. The transitions between bands are smeared by 0.1 eV, and their lifetimes, which would smooth peaks and dips, are left out.", "A reflectance is a flat surface's at normal incidence, and the colour is that of its mirror reflection in daylight. They and ε are means over polarisations. The film is free-standing and has that mean ε, and the sunlight is AM1.5G. The sphere is far smaller than the wavelength, and a value for a range is a mean over photon energy. The dip is the lowest clear local minimum from 390 to 750 nm, and its place is only rough.", "The lowest plasmon is taken as the first energy at which ε₁ rises through zero with an ε₂ under 2, or under 5 if that zero is sharp. The strongest peak of energy loss can lie far higher. Over 8 eV ε₁ often grazes zero, so the plasmon can be many eV wide, and another zero could have counted. Its energy hasn't been tested against measurement."], "caution": "The crystal's structure or ground state is in some doubt; see the notes after the results.", "structure": {"cell": {"a": 8.308, "c": 21.547}, "sites": [["Y", "6c", 0, 0, 0.2368], ["Y", "18h", 0.1636, 0.8364, 0.0945], ["Pt", "9d", 0.5, 0, 0.5], ["As", "3b", 0, 0, 0.5], ["Te", "3a", 0, 0, 0], ["Te", "9e", 0.5, 0, 0]], "relaxed_in": "r²SCAN+rVV10", "starting_structure": "a calculated one from the Alexandria database"}, "values": {"unscreened_plasma_energy_of_free_electrons_eV": 2.19, "least_unscreened_plasma_energy_over_polarisations_eV": 1.9, "polarisation_of_plasmon_and_onset": "along c", "lowest_plasmon_eV": 14.54, "interband_onset_eV": null, "reflectance_percent": {"450 nm": 36, "550 nm": 30, "633 nm": 21, "650 nm": 20}, "permittivity_at_633_nm": {"ε1": 6.2, "ε2": 2.9}, "dip_in_reflectance": {"wavelength_nm": 690, "reflectance_percent": 17}, "interband_ε2": {"0.5 eV": 50, "0.75 eV": 23, "1 eV": 13, "1.25 eV": 8.1, "1.5 eV": 5.5, "2 eV": 3.0, "3 eV": 10, "5 eV": 8.9}, "colour_CIELAB": {"L*": 61, "a*": -6, "b*": -10, "C*": 12}, "sunlight_absorbed_by_an_opaque_piece_percent": 60, "daylight_through_a_10_nm_film_percent": 56, "width_of_hyperbolic_range_eV": 0.0, "absorption_of_a_small_sphere_in_water_um2_per_um3": {"400 to 700 nm": 9.1, "700 to 1350 nm": 15}, "mean_interband_ε2_from_800_to_2500_nm": 17}, "ground_state": {"method": "r²SCAN+rVV10", "program": "dft", "energy_above_hull_meV_per_atom": 78, "magnetic_order": "none"}, "notes_on_the_results": {"notes": ["The free electrons' plasma energy is 2.19 eV (1.9 across c and 2.7 along c). The plasmon is given for light polarised along c, where the crystal conducts best. That polarisation's ε₁ first rises through zero at 1.45 eV, but with an ε₂ of 3.9 that is too damped to count as a plasmon. With such a loss a zero counts only if its width is under a fifth of its energy, and this one's width is 0.50 eV. The lowest zero that is sharp, or has little loss, is the plasmon at 14.54 eV.", "Up to 8 eV, the mean ε₂ of the transitions between bands has a local peak of 12 at 3.7 eV. For light polarised along c, the ε₂ of the transitions between bands is already over 1 at 0.3 eV, the lowest energy that is looked at, so no onset is given. A clear window, in which it stays under 1 just above the plasmon, is looked for only where the plasmon lies under 5 eV.", "At 633 nm, depending on the polarisation, it reflects 20% across c and 23% along c, a contrast of 3 points.", "Between 0.5 and 5 eV, a small sphere of it in water absorbs with its most prominent peak at 1.53 eV, where its cross-section for each volume is 21 μm² per μm³ and ε is −1.3 + 6.0i for the polarisation that absorbs most. By 5 eV that cross-section has risen further, to 48. The sphere's plasmon needs ε₁ near −3.5 and a small ε₂.", "From 5.24 eV to 5.84 eV, ε₁ is negative for one polarisation and positive for another, and that is the widest of several such stretches. But to count as hyperbolic it has to be larger in size than ε₂ in both, and no such range is 0.05 eV wide. Within that stretch it comes nearest at 5.65 eV, where ε is −0.81 + 7.8i across c and 1.0 + 9.6i along c.", "The remaining notes are on the crystal's structure and ground state.", "Spin–orbit coupling takes the ground state's density of states at the Fermi level from 0.74 to 0.59 per eV per atom. So large a change may come from a sharp peak, and is then unreliable."]}, "run_times": {"this_property": ["r²SCAN+rVV10 single point with independent-particle optics (16 atoms, 162 k-points, 81-point k-mesh for the optics, 285 bands, k·p interpolation between the k-points): 45 s on 16 vCPUs (Intel Xeon)."]}}